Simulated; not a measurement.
{"formula": "CrSbO4", "space_group": "Cmmm", "property": "orbital make-up of the electronic states", "method": {"name": "r²SCAN+U (U = 1 eV on Cr), with Löwdin's projections of the states", "program": "our DFT code", "known_error": "In our tests on eleven compounds of Cr to Ni, VASP's U, which acts on other orbitals than our DFT code's, gave the d states 1 to 9 points more of the valence edge, in one made the lowest empty state another band's, and moved the d states' centre up by up to 0.4 eV and the anion's p down by up to 0.6 in the five where those were compared, while another choice of orbitals often changes a share by 10 to 60% of itself."}, "notes": ["Our DFT code projects the states on free atoms' orbitals, made orthogonal by Löwdin's method, and our own script averages over energy, so counts and shares are approximate.", "A shell's centre is the mean energy of the middle 80% of its filled states, over all its element's atoms, and its marks are the means around their 10% and 90% points. Its count includes its share of the bonds, so a formally empty shell has one too.", "What a shell has below the lowest energy that is counted, as in the 2s bands of N, O and F, is left out, so its count can be short.", "Energies are from the valence-band top, and states are counted down to −12 eV, or −17 for Sb 5s. A shell may have gaps between its marks, so its centre is a mean and needn't be a level. Weight in a distant band can pull a mark far out, and the centre too.", "The U lowers the filled states of the shell that it acts on and raises the empty ones, so these figures depend on its size.", "The shares of the highest filled and the lowest empty state are means over any states that are degenerate with them. Those within 0.3 eV can differ, since a flatter band nearby can outweigh that state.", "The rest of the states lies in shells that aren't named, such as most elements' outer s, or in no orbital, as between the atoms. Most metals' empty p shells aren't projected on, so their neighbours' counts and shares take in part of that weight.", "These states are calculated without spin–orbit coupling, which would split Sb 5p.", "The remaining notes are on the crystal's structure and ground state.", "In our tests on oxides, the gap in r²SCAN with a U missed measured ones by 0.5 eV on average, and was about as often too wide as too narrow.", "r²SCAN+U can choose the wrong magnetic order, or give one to a crystal that really has none."], "structure": {"cell": {"a": 6.391, "b": 6.563, "c": 3.09}, "sites": [["Cr", "2a", 0, 0, 0], ["Sb", "2c", 0.5, 0, 0.5], ["O", "4h", 0.1948, 0, 0.5], ["O", "4i", 0, 0.3049, 0]], "relaxed_in": "r²SCAN+U (U = 1 eV on Cr)", "starting_structure": "a calculated one from the Materials Project"}, "values": {"filled_shells": {"Cr 3d": {"electrons_per_atom": 4.0, "centre_eV": -2.47, "lower_mark_eV": -5.6, "upper_mark_eV": -0.5}, "Sb 5s": {"electrons_per_atom": 0.7, "centre_eV": -9.44, "lower_mark_eV": -10.2, "upper_mark_eV": -6.7}, "Sb 5p": {"electrons_per_atom": 1.1, "centre_eV": -6.07, "lower_mark_eV": -7.2, "upper_mark_eV": -3.6}, "O 2p": {"electrons_per_atom": 5.0, "centre_eV": -3.87, "lower_mark_eV": -7.1, "upper_mark_eV": -1.7}}, "shares_within_0.3_eV_of_the_valence_band_top_percent": {"Cr 3d": 48, "O 2p": 48, "Sb 5p": 1, "the rest": 3}, "shares_within_0.3_eV_of_the_conduction_band_bottom_percent": {"Cr 3d": 48, "Sb 5s": 22, "O 2p": 11, "the rest": 18}, "shares_of_the_highest_filled_state_percent": {"O 2p": 49, "Cr 3d": 47, "Sb 5p": 1, "the rest": 2}, "shares_of_the_lowest_empty_state_percent": {"Cr 3d": 51, "Sb 5s": 22, "O 2p": 8, "the rest": 19}}, "ground_state": {"method": "r²SCAN+U", "program": "our DFT code", "energy_above_hull_meV_per_atom": 10, "magnetic_order": "antiferromagnetic"}, "repeats": [{"of": "the analysis of the shells", "report": ["Our own script projected VASP's r²SCAN+U states of our DFT code's structure on free atoms' orbitals, made orthogonal by Löwdin's method, so counts and shares are approximate.", "Filled states per atom, of the shells that this analysis covers, with their centre, and in brackets their mean energies around the 10% and the 90% mark: Cr 3d, 4.0 electrons at −2.36 eV (−5.51 to −0.46); Sb 5s, 0.7 electrons at −9.47 eV (−10.27 to −6.55); Sb 5p, 1.0 electrons at −6.08 eV (−7.21 to −3.57); O 2p, 5.0 electrons at −3.91 eV (−7.21 to −1.73).", "Energies are from the valence-band top, and states are counted down to −12 eV, or −17 for Sb 5s. A shell may have gaps between its marks, and a little weight in a distant band can pull either one far out.", "VASP's U acts on other orbitals than our DFT code's. In our tests on eleven crystals it gave the metal's d states 1 to 9 percentage points more of the valence edge, and in one the lowest empty state was another band's. It put the d states' centre up to 0.4 eV higher in the five where that was compared, and in two of those the anion's p centre 0.3 to 0.6 eV lower."]}, {"of": "the analysis of the band edges", "report": ["Our own script projected VASP's r²SCAN+U states of our DFT code's structure on free atoms' orbitals, made orthogonal by Löwdin's method, so counts and shares are approximate.", "States within 0.3 eV of the valence-band top: 50% Cr 3d, 45% O 2p, 1% Sb 5p and 3% in other orbitals. The highest filled state itself is 49% Cr 3d, 47% O 2p, 1% Sb 5p and 3% in other orbitals.", "States within 0.3 eV of the conduction-band bottom: 45% Cr 3d, 24% Sb 5s, 11% O 2p and 19% in other orbitals. The lowest empty state itself is 51% Cr 3d, 23% Sb 5s, 7% O 2p and 19% in other orbitals.", "The analysis covers only Cr 3d, Sb 5s, Sb 5p and O 2p, so any other shell, such as the s of Cr, counts among the other orbitals, however large its part.", "VASP's U acts on other orbitals than our DFT code's. In our tests on eleven crystals it gave the metal's d states 1 to 9 percentage points more of the valence edge, and in one the lowest empty state was another band's. It put the d states' centre up to 0.4 eV higher in the five where that was compared, and in two of those the anion's p centre 0.3 to 0.6 eV lower."]}], "notes_on_the_results": {"notes": ["The remaining notes are on the crystal's structure and ground state.", "The crystal lies 10 meV per atom above another structure of this formula, one built by analogy with a form of VSbO₄, in space group I4_1md."]}, "run_times": {"this_property": ["Our DFT code, r²SCAN+U single point with density of states (12 atoms, 144 k-points, 1,296-point k-mesh for the density of states, spin-polarised): 26 s on 16 vCPUs (AMD EPYC)."]}}